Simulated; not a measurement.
{"formula": "AgTi3S6", "space_group": "P-31c", "property": "electron–phonon coupling and superconductivity", "method": {"name": "Harmonic phonons and their coupling to the electrons by linear response in r²SCAN, without spin–orbit coupling, and then the isotropic Eliashberg equations, with an assumed μ* of 0.13, the conventional value (arXiv:cond-mat/9604124), which we take at the phonons' root mean square energy", "program": "dft", "known_error": "In our tests on 39 superconductors it gave 0.3 to 5.5 times the measured transition temperature, and typically 1.3 times, on 20 its λ was typically 1.5 times the value inferred from experiment, and a few metals that hardly superconduct, or don't, got transitions of up to 12 K."}, "notes": ["The mesh of phonons stands for a supercell 12 Å wide. The electrons' smearing of 0.4 eV, with which the phonons were calculated, can hide a weak charge-density wave. For the sums over the Fermi surface, the phonons and their coupling were interpolated onto a much denser mesh.", "A transition temperature of zero means that none was found down to 0.1 K."], "caution": "Some of these results are doubtful; see the notes after them.", "structure": {"cell": {"a": 5.95, "c": 12.784}, "sites": [["Ag", "2c", "1/3", "2/3", 0.25], ["Ti", "2b", 0, 0, 0], ["Ti", "4f", "1/3", "2/3", -0.0017], ["S", "12i", 0.0032, 0.333, 0.6112]], "relaxed_in": "r²SCAN", "starting_structure": "a calculated one from the Open Quantum Materials Database"}, "values": {"electron_phonon_coupling_lambda": 0.32, "lambda_by_the_element_that_moves": {"Ag": 0.03, "Ti": 0.13, "S": 0.16}, "three_lowest_branches_share_of_lambda_percent": 3, "most_strongly_coupled_share_of_the_zone_that_gives_half_of_lambda_percent": 41, "superconducting_temperature_K": 0.0, "superconducting_temperature_at_other_mu_star_K": {"0.10": 0.17, "0.16": 0}, "superconducting_temperature_anisotropic_K": 0.0, "sommerfeld_coefficient_with_phonon_enhancement_mJ_per_K2_per_mol_of_formula_units": 12, "states_of_both_spins_at_fermi_level_per_eV_per_atom": 0.38, "plasma_energy_eV": 2.2, "root_mean_square_fermi_speed_1e6_m_per_s": 0.31, "coupling_weighted_logarithmic_mean_phonon_energy_meV": 19, "coupling_weighted_root_mean_square_phonon_energy_meV": 25, "lambda_times_mean_square_phonon_energy_meV2": 190, "phonon_energy_below_which_half_of_lambda_lies_meV": 21, "highest_phonon_energy_meV": 52}, "ground_state": {"method": "r²SCAN", "program": "dft", "energy_above_hull_meV_per_atom": 1, "magnetic_order": "none"}, "notes_on_the_results": {"notes": ["The density of states is averaged over much less than 0.1 eV, and a mean over that range differs from it.", "With an eighth of the points on the mesh for the Fermi surface, λ comes out 4% lower. The full mesh's density of states is within 3% of the converged one. The phonons' own mesh wasn't refined. At q = (0, 0, 0.5) and q = (0.5, 0, 0.5) in the reciprocal axes of the cell that is given, where a distortion would double the primitive cell, the phonons are merely interpolated, so an instability there could be missed."]}, "run_times": {"this_property": ["r²SCAN single point (20 atoms, 32 k-points): 9 s on 4 vCPUs (Intel Xeon).", "r²SCAN single point (20 atoms, 294 k-points): 16 s on 16 vCPUs (Intel Xeon).", "r²SCAN relaxation (20 atoms, 147 k-points, 2 steps): 9 s on 16 vCPUs (Intel Xeon).", "r²SCAN DFPT electron–phonon coupling with its ground state, Boltzmann resistivity and Eliashberg equations (20 atoms, 108 k-points, 4-point q-mesh, 2,048-point fine k- and q-mesh): 40 min on 60 vCPUs (Intel Xeon).", "Together these used 41 vCPU-hours."]}}